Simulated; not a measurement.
{"formula": "Cs2TlCl3", "space_group": "R-3c", "property": "refractive index and optical absorption", "method": {"name": "r²SCAN with spin–orbit coupling, by independent particles, with the shift that would give HSE06's gap without the coupling, and without excitons, local fields or phonons", "program": "dft", "known_error": "In our tests it missed 15 measured gaps of compounds of Tl, Pb or Bi by 0.4 eV on average, mostly too low, and eight refractive indices were 4% too high."}, "notes": ["Each transition is smeared by 0.1 eV, which limits how well an onset is placed.", "In our tests on five halides of Tl or Pb, HSE06's gap with the coupling was 0.4 to 1.0 eV narrower than the measured one.", "The remaining notes are on the crystal's structure and ground state.", "Without spin–orbit coupling, the gap in r²SCAN+rVV10 of a halide of Tl or Pb is typically about 10% too narrow.", "With spin–orbit coupling a gap in r²SCAN+rVV10 is usually too narrow, so it needn't be nearer the real one than the gap without."], "values": {"refractive_index_at_long_wavelengths": 1.75, "electronic_permittivity": 3.08, "refractive_index_at_589_nm": 1.8, "refractive_index_at_589_nm_by_polarisation": {"across c": 1.78, "along c": 1.83}, "birefringence_at_long_wavelengths": 0.043, "birefringence_at_589_nm": 0.05, "abbe_number": 23, "onset_of_direct_absorption_at_1_per_μm_eV": 3.97, "onset_above_band_gap_eV": 0.06, "onset_of_direct_absorption_at_10_per_μm_eV": 4.55, "direct_absorption_at_589_nm_per_μm": 0, "efficiency_of_an_ideal_solar_cell_0.5_μm_thick_by_direct_absorption_percent": 0.0}, "structure": {"cell": {"a": 7.936, "c": 24.843}, "sites": [["Cs", "12c", 0, 0, 0.1715], ["Tl", "6b", 0, 0, 0], ["Cl", "18e", 0.3614, 0, 0.25]], "relaxed_in": "r²SCAN+rVV10", "starting_structure": "a calculated one from the Alexandria database"}, "ground_state": {"method": "r²SCAN+rVV10", "program": "dft", "energy_above_hull_meV_per_atom": 70, "magnetic_order": "none"}, "notes_on_the_results": {"notes": ["Every transition is moved up by 0.52 eV, which without the coupling would make the least direct gap 4.61 eV, as in HSE06. The coupling narrows r²SCAN's least direct gap by 0.69 eV, to 3.40 eV, which the shift makes 3.92 eV. It narrows r²SCAN's band gap by 0.61 eV, and the same change turns the 4.52 eV in HSE06 into 3.91 eV.", "The polarisations' onsets lie close together: their spread, from where one reaches 1 per μm to where all do, is 0.05 eV.", "Up to 11 eV, the mean ε₂, smoothed by 0.1 eV, has 5 peaks, of which the lowest in energy and the most prominent are 2.6 at 5.6 eV, 2.3 at 6.9 eV, 2.6 at 8.7 eV and 3.0 at 9.6 eV.", "Without the coupling, by the same functional and shift, absorption would reach 1 per μm at 4.61 eV, which is 0.09 eV above its band gap of 4.52 eV; the spread between polarisations would be 0.24 eV; the index at 589 nm would be 1.78; the Abbe number would be 26.7; a film's efficiency would be 0.0%."]}, "run_times": {"this_property": ["r²SCAN single point, 2 runs (12 atoms): 6 s (25 k-points) and 14 s (108 k-points) on 4 vCPUs (Intel Xeon).", "r²SCAN single point with band energies, 2 runs (12 atoms, 25 k-points): 14 s (bands at 9 k-points) and 18 s (bands at 20 k-points) on 4 vCPUs (Intel Xeon).", "HSE06 single point (12 atoms, 16 k-points): 13 s on 16 vCPUs (Intel Xeon).", "r²SCAN+SOC single point with band energies (12 atoms, 25 k-points, with a search for the band edges over many further k-points): 12 s on 16 vCPUs (Intel Xeon).", "r²SCAN+SOC single point with independent-particle optics (12 atoms, 25 k-points, 1,600-point k-mesh for the optics, 258 bands): 9.1 min on 16 vCPUs (Intel Xeon).", "r²SCAN single point with independent-particle optics (12 atoms, 25 k-points, 1,600-point k-mesh for the optics, 129 bands): 57 s on 16 vCPUs (Intel Xeon).", "r²SCAN single point with independent-particle optics (12 atoms, 50 k-points, 129 bands, k·p interpolation between the k-points): 66 s on 4 vCPUs (Intel Xeon).", "Together these used 2.9 vCPU-hours."]}}